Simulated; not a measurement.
{"formula": "Sr2Al2SiO7", "space_group": "P2_1", "property": "phonon spectrum", "method": {"name": "harmonic phonons by finite displacements in r²SCAN", "program": "The DFT code for the forces and phonopy 4.13 for the interpolation, with our own scripts for the force constants and sums", "known_error": "In our tests of r²SCAN on insulators without moments, the highest optical frequency at Γ, without any longitudinal shift, was typically 1.3% from the measured one (91 crystals) and the entropy at 298 K 1.2% (62), with nine in ten within about 6 and 4%, but one soft polar mode was 30% too low."}, "notes": ["The force constants are from frozen waves at 8 distinct wavevectors, on a superlattice that is at least 10 Å across.", "The LO–TO splitting is from Born charges and ε∞ found by perturbation theory with r²SCAN.", "The optical frequencies at Γ are without the shift of the longitudinal modes.", "The sums over the modes are given whether or not the crystal survives to each temperature, and leave out anharmonicity and thermal expansion.", "An instability between the calculated wavevectors could be missed, as could a weak one to a uniform strain.", "The Debye temperature is that of a Debye spectrum with the same mean frequency, and can lie far from the usual one, which rests on the sound waves.", "The dispersion's lines are in the reciprocal axes of the conventional cell, and run from Γ up to the wave that doubles the primitive cell. A point with * is interpolated, which is least sure for the lowest branches, and can make a real mode imaginary. At ζ = 0 the longitudinal modes have their shift for that direction.", "Wavevectors q are in the reciprocal axes of the conventional cell.", "The remaining notes are on the crystal's structure and ground state.", "The gap in r²SCAN is typically 20 to 30% too narrow, by our tests."], "structure": {"cell": {"a": 5.268, "b": 7.836, "c": 7.846, "beta": 89.62}, "sites": [["Sr", "2a", 0.0042, 0, 0.0976], ["Sr", "2a", 0.0164, 0.6779, 0.4224], ["Al", "2a", 0.4669, 0.4763, 0.6074], ["Al", "2a", 0.499, 0.3344, 0.2466], ["Si", "2a", 0.4571, 0.1924, 0.8915], ["O", "2a", 0.2077, 0.9774, 0.388], ["O", "2a", 0.2392, 0.6932, 0.1045], ["O", "2a", 0.3141, 0.6655, 0.6788], ["O", "2a", 0.3186, 0.42, 0.4139], ["O", "2a", 0.3196, 0.2529, 0.0718], ["O", "2a", 0.3274, 0.0066, 0.8467], ["O", "2a", 0.3386, 0.3222, 0.7499]], "relaxed_in": "r²SCAN", "starting_structure": "a calculated one from the Materials Project"}, "values": {"has_imaginary_modes": false, "highest_frequency_cm-1": 1049, "optical_frequencies_at_gamma_cm-1": [78, 98, 99, 107, 129, 130, 131, 148, 150, 153, 179, 180, 185, 188, 199, 207, 210, 216, 217, 230, 232, 235, 259, 265, 268, 274, 277, 286, 306, 310, 323, 326, 353, 358, 366, 389, 391, 419, 421, 447, 448, 466, 494, 512, 515, 550, 590, 606, 610, 630, 636, 641, 668, 671, 683, 786, 791, 793, 804, 828, 831, 868, 893, 899, 935, 959, 961, 1002, 1004], "highest_longitudinal_frequency_at_gamma_cm-1": 1049, "frequencies_at_zone_boundary_cm-1": {"q = (0, 0, 1/2)": [64, 69, 78, 78, 98, 105, 118, 118, 126, 127, 147, 155, 163, 165, 178, 185, 191, 193, 199, 208, 221, 228, 238, 242, 249, 259, 262, 270, 284, 292, 293, 295, 306, 311, 328, 340, 342, 348, 388, 401, 428, 429, 458, 468, 482, 495, 515, 515, 572, 582, 611, 611, 636, 638, 650, 663, 669, 674, 787, 794, 801, 812, 832, 860, 873, 902, 905, 940, 964, 972, 1004, 1013], "q = (0, 1/2, 0)": [67, 67, 77, 77, 106, 106, 116, 116, 125, 125, 150, 150, 167, 167, 178, 178, 194, 194, 206, 206, 225, 225, 236, 236, 255, 255, 267, 267, 282, 282, 297, 297, 311, 311, 333, 333, 345, 345, 396, 396, 432, 432, 453, 453, 493, 493, 515, 515, 577, 577, 609, 609, 640, 640, 654, 654, 674, 674, 794, 794, 804, 804, 832, 832, 895, 895, 921, 921, 973, 973, 1007, 1007], "q = (1/2, 0, 0)": [79, 80, 86, 104, 108, 110, 112, 119, 122, 131, 132, 145, 152, 163, 165, 165, 177, 186, 190, 192, 195, 231, 232, 238, 243, 251, 260, 263, 264, 275, 300, 306, 314, 319, 330, 348, 355, 361, 388, 393, 428, 429, 449, 452, 479, 491, 510, 512, 547, 589, 604, 618, 627, 640, 642, 666, 667, 692, 787, 789, 806, 821, 836, 861, 872, 893, 900, 925, 968, 968, 1005, 1048], "q = (1/2, 0, 1/2)": [82, 91, 95, 99, 110, 113, 116, 124, 135, 136, 144, 145, 151, 153, 159, 165, 180, 191, 196, 200, 205, 211, 221, 230, 253, 258, 264, 269, 275, 275, 286, 290, 306, 309, 337, 343, 353, 353, 388, 395, 420, 432, 462, 468, 479, 482, 500, 501, 569, 580, 608, 613, 635, 635, 648, 662, 672, 686, 786, 798, 809, 829, 832, 853, 880, 896, 906, 924, 968, 968, 1007, 1032], "q = (0, 1/2, 1/2)": [84, 84, 95, 95, 101, 101, 108, 108, 129, 129, 142, 142, 164, 164, 172, 172, 182, 182, 212, 212, 227, 227, 238, 238, 255, 255, 277, 277, 286, 286, 300, 300, 306, 306, 327, 327, 338, 338, 412, 412, 428, 428, 456, 456, 480, 480, 513, 513, 572, 572, 607, 607, 646, 646, 660, 660, 675, 675, 791, 791, 799, 799, 840, 840, 903, 903, 917, 917, 973, 973, 1004, 1004], "q = (1/2, 1/2, 0)": [86, 86, 99, 99, 109, 109, 122, 122, 134, 134, 144, 144, 154, 154, 160, 160, 186, 186, 196, 196, 210, 210, 225, 225, 254, 254, 268, 268, 275, 275, 287, 287, 312, 312, 343, 343, 345, 345, 396, 396, 426, 426, 457, 457, 488, 488, 500, 500, 574, 574, 607, 607, 638, 638, 663, 663, 671, 671, 792, 792, 817, 817, 842, 842, 888, 888, 915, 915, 969, 969, 1020, 1020], "q = (1/2, 1/2, 1/2)": [87, 87, 95, 95, 106, 106, 116, 116, 135, 135, 139, 139, 154, 154, 175, 175, 178, 178, 213, 213, 219, 219, 225, 225, 232, 232, 260, 260, 287, 287, 293, 293, 311, 311, 328, 328, 351, 351, 412, 412, 427, 427, 450, 450, 478, 478, 502, 502, 559, 559, 611, 611, 651, 651, 659, 659, 677, 677, 789, 789, 821, 821, 839, 839, 894, 894, 915, 915, 969, 969, 1016, 1016]}, "dispersion_cm-1": {"(ζ, 0, 0)": {"ζ = 0": [0, 0, 0, 78, 98, 99, 107, 129, 130, 131, 148, 151, 153, 179, 181, 185, 196, 200, 210, 214, 217, 228, 230, 235, 244, 259, 265, 270, 274, 286, 292, 306, 316, 323, 326, 353, 358, 367, 389, 391, 419, 421, 447, 449, 466, 494, 512, 515, 550, 590, 610, 610, 630, 639, 641, 671, 672, 696, 786, 791, 793, 828, 829, 843, 868, 896, 899, 937, 961, 973, 1002, 1047], "ζ = 1/4*": [52, 53, 79, 98, 105, 107, 108, 121, 122, 124, 144, 145, 156, 168, 172, 173, 176, 188, 201, 202, 216, 229, 234, 238, 240, 259, 263, 267, 270, 279, 296, 310, 311, 323, 327, 351, 357, 364, 388, 392, 424, 425, 448, 449, 471, 495, 511, 514, 548, 590, 606, 613, 633, 636, 642, 668, 669, 694, 787, 790, 801, 822, 834, 853, 870, 894, 900, 931, 965, 971, 1003, 1047], "ζ = 1/2": [79, 80, 86, 104, 108, 110, 112, 119, 122, 131, 132, 145, 152, 163, 165, 165, 177, 186, 190, 192, 195, 231, 232, 238, 243, 251, 260, 263, 264, 275, 300, 306, 314, 319, 330, 348, 355, 361, 388, 393, 428, 429, 449, 452, 479, 491, 510, 512, 547, 589, 604, 618, 627, 640, 642, 666, 667, 692, 787, 789, 806, 821, 836, 861, 872, 893, 900, 925, 968, 968, 1005, 1048]}, "(0, ζ, 0)": {"ζ = 0": [0, 0, 0, 78, 98, 99, 107, 130, 131, 138, 150, 152, 157, 179, 179, 186, 188, 199, 207, 215, 216, 219, 230, 233, 239, 259, 268, 272, 277, 278, 290, 307, 310, 324, 326, 357, 358, 366, 389, 408, 421, 441, 448, 452, 492, 494, 515, 515, 550, 592, 606, 610, 632, 636, 643, 668, 672, 683, 791, 793, 804, 813, 831, 832, 883, 893, 924, 935, 959, 979, 1004, 1013], "ζ = 1/4*": [37, 45, 70, 80, 94, 97, 114, 121, 129, 134, 152, 155, 161, 168, 182, 183, 185, 200, 204, 207, 222, 224, 225, 238, 256, 256, 266, 268, 278, 286, 290, 302, 304, 321, 331, 339, 357, 363, 393, 397, 419, 441, 452, 456, 492, 494, 512, 518, 560, 586, 606, 614, 634, 639, 649, 664, 666, 683, 793, 794, 803, 810, 831, 832, 888, 894, 922, 928, 966, 978, 1005, 1011], "ζ = 1/2": [67, 67, 77, 77, 106, 106, 116, 116, 125, 125, 150, 150, 167, 167, 178, 178, 194, 194, 206, 206, 225, 225, 236, 236, 255, 255, 267, 267, 282, 282, 297, 297, 311, 311, 333, 333, 345, 345, 396, 396, 432, 432, 453, 453, 493, 493, 515, 515, 577, 577, 609, 609, 640, 640, 654, 654, 674, 674, 794, 794, 804, 804, 832, 832, 895, 895, 921, 921, 973, 973, 1007, 1007]}, "(0, 0, ζ)": {"ζ = 0": [0, 0, 0, 78, 98, 99, 109, 129, 130, 137, 148, 153, 156, 179, 180, 185, 189, 201, 208, 210, 217, 218, 230, 235, 241, 260, 265, 273, 274, 285, 286, 306, 310, 323, 326, 353, 360, 366, 391, 405, 419, 440, 447, 466, 479, 496, 512, 519, 551, 590, 608, 610, 630, 638, 641, 669, 671, 684, 786, 793, 802, 814, 828, 864, 868, 899, 905, 947, 961, 972, 1002, 1017], "ζ = 1/4*": [37, 45, 69, 79, 92, 101, 115, 121, 129, 133, 153, 154, 158, 166, 185, 185, 188, 196, 201, 208, 219, 222, 235, 237, 253, 256, 265, 269, 278, 289, 290, 301, 310, 317, 328, 338, 355, 365, 387, 401, 420, 433, 458, 468, 481, 494, 514, 516, 561, 587, 602, 618, 634, 638, 645, 664, 668, 682, 786, 793, 802, 813, 830, 862, 871, 902, 904, 943, 963, 972, 1003, 1015], "ζ = 1/2": [64, 69, 78, 78, 98, 105, 118, 118, 126, 127, 147, 155, 163, 165, 178, 185, 191, 193, 199, 208, 221, 228, 238, 242, 249, 259, 262, 270, 284, 292, 293, 295, 306, 311, 328, 340, 342, 348, 388, 401, 428, 429, 458, 468, 482, 495, 515, 515, 572, 582, 611, 611, 636, 638, 650, 663, 669, 674, 787, 794, 801, 812, 832, 860, 873, 902, 905, 940, 964, 972, 1004, 1013]}}, "density_of_states": {"bin_width_cm-1": 100, "percent_of_modes": [6, 20, 18, 11, 9, 6, 11, 3, 8, 6, 3]}, "mean_frequency_cm-1": 433, "mean_frequency_by_element_cm-1": {"Sr": 139, "Al": 481, "Si": 592, "O": 480}, "debye_temperature_of_the_mean_frequency_K": 830, "widest_gap_cm-1": 89, "branch_groups": [{"branches": 48, "range_cm-1": [0, 519], "kinetic_energy_percent": {"O": 56, "Sr": 25, "Al": 14}}, {"branches": 2, "range_cm-1": [547, 592], "kinetic_energy_percent": {"O": 76, "Al": 18}}, {"branches": 8, "range_cm-1": [602, 697], "kinetic_energy_percent": {"O": 51, "Al": 37, "Si": 12}}, {"branches": 10, "range_cm-1": [786, 947], "kinetic_energy_percent": {"O": 70, "Al": 20}}, {"branches": 4, "range_cm-1": [959, 1049], "kinetic_energy_percent": {"O": 65, "Si": 33}}], "zero_point_energy_meV_per_atom": 80.5, "vibrational_free_energy_meV_per_atom": {"50 K": 80, "100 K": 79, "200 K": 71, "298 K": 56, "600 K": -22, "1000 K": -180}, "vibrational_entropy_J_per_K_mol_atoms": {"50 K": 1.1, "100 K": 4.3, "200 K": 11.4, "298 K": 17.5, "600 K": 31.6, "1000 K": 43.4}, "isochoric_heat_capacity_J_per_K_mol_atoms": {"50 K": 2.6, "100 K": 7.2, "200 K": 13.5, "298 K": 17.3, "600 K": 22.2, "1000 K": 23.9}, "isochoric_specific_heat_at_298_K_J_per_g_K": 0.563, "mean_on_site_force_constant_N_per_m": {"Sr": 121, "Al": 460, "Si": 750, "O": 285}, "rms_displacement_along_one_axis_at_298_K_Å": {"Sr": 0.082, "Al": 0.068, "Si": 0.066, "O": 0.086}, "rms_displacement_along_one_axis_at_0_K_Å": {"Sr": 0.04, "Al": 0.043, "Si": 0.041, "O": 0.057}, "rms_displacement_by_axis_at_298_K_Å": {"Sr": {"a": 0.079, "b": 0.084, "c": 0.084}, "Al": {"a": 0.071, "b": 0.066, "c": 0.066}, "Si": {"a": 0.066, "b": 0.065, "c": 0.065}, "O": {"a": 0.081, "b": 0.088, "c": 0.088}}}, "ground_state": {"method": "r²SCAN", "program": "dft", "energy_above_hull_meV_per_atom": 0, "magnetic_order": "none"}, "notes_on_the_results": {"notes": ["The zone's boundary is listed only where a wave doubles the cell. The softest mode there has 55% of its kinetic energy on Sr and 30% on O. O moves furthest."]}, "run_times": {"this_property": ["r²SCAN single point, 73 runs (24 atoms, 32 k-points): 20 to 28 s each on 4 vCPUs (AMD EPYC), summing to 27 min.", "r²SCAN single point, 252 runs (48 atoms, 16 k-points): 11 to 20 s each on 16 vCPUs, summing to 64 min.", "r²SCAN DFPT permittivity and Born charges with their ground state (24 atoms, 24 k-points, further k-points of its own for the field's response): 18 s on 16 vCPUs (AMD EPYC).", "phonopy, phonon spectrum and thermal properties from given force constants (24 atoms): 6 s on 4 vCPUs (AMD EPYC).", "phonopy, phonon density of states from given force constants (24 atoms): 3 s on 4 vCPUs (AMD EPYC).", "phonopy, phonon dispersion from given force constants (24 atoms): 2 s on 4 vCPUs (AMD EPYC).", "Together these used 19 vCPU-hours."]}}